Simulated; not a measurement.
{"material": "R-3m LiPb(10-11) on P4/mbm YB₄(001)", "family": "joints between two conductors", "design": {"substrate": "YB4", "film": "LiPb", "fit": 1}, "method": "One abrupt interface between two stoichiometric slabs in vacuum, at 0 K, with the film strained to the substrate. Indices are on the axes of each space group's standard setting. Each crystal was relaxed beforehand in r²SCAN+rVV10 in VASP. The learned potential PET-MAD ranked its faces and endings, and with D3 chose the arrangement, and but for magnetic metals and some other magnets set the film's thinning and inner displacements and each slab's far face, which DFT holds as they are. r²SCAN+rVV10 in our DFT code (PAW, 480 eV, dipole correction) relaxed up to 6 Å on each side of the interface, and the same atoms of each slab alone, for up to three pairs of endings. The values are those of the pair with the highest work of separation less the cost of its two cuts, which is the potential's less what the bare slabs gain in DFT.", "check_against_measurements": {"summary": "The works were compared with published values for 30 pairs. The 6 pairs of solid elements, whose values rest on estimated surface energies, were 0.27 J/m² off (root mean square), but the 24 of a metal on a carbide, nitride or boride, mostly measured as liquid drops and then raised by 28% (the median by which the solid metals' calculated surface energies exceed their liquids' measured surface tensions), were 1.3 J/m² too high on average, and their differences hardly beat predicting none (1.15 against 1.26 J/m²). The work functions of 41 faces, nearly all of elements, were 0.31 eV off, and 0.11 eV too low on average. Works between other compounds, and the distance, are unchecked. About a fifth of the library was added after this comparison: most of its magnets, ordered alloys and semimetals, every crystal of over 24 atoms, and those with Pr, Nd or a noble gas.", "properties": {"work of separation": {"bar": "missed, with an error in a change of 1.18 J/m², against a bar of 0.45 and 1.44 for predicting no change", "least_change_taken_as_resolved": "1.45 J/m²"}, "contact potential": {"bar": "missed, with an error in a change of 0.41 eV, against a bar of 0.30 and 0.82 for predicting no change", "least_change_taken_as_resolved": "0.45 eV"}}}, "warnings": ["Nothing tests how far the two crystals would react in time, or whether this interface could be grown. Other faces, endings or oxygen contents can give very different values."], "substrate": {"formula": "YB4", "space_group": "P4/mbm", "lattice_lengths_A": [7.096, 7.096, 4.013], "face": "(001)", "cells_in_the_ending": 1, "outer_planes_before_relaxing": "B₂, B₁₂ at 1.2 Å, B₂ at 2.4 Å", "on_the_relaxed_bare_face": "each element's outermost atom lies at a depth of 0.0 Å for B and 2.9 Å for Y", "bare_work_function_eV": 4.68}, "film": {"formula": "LiPb", "space_group": "R-3m", "lattice_lengths_A": [4.973, 4.973, 6.115], "face": "(10-11)", "cells_in_the_ending": 1, "outer_planes_before_relaxing": "Li, Pb at 1.8 Å", "on_the_relaxed_bare_face": "each element's outermost atom lies at a depth of 0.0 Å for Li and 1.5 Å for Pb", "note": "The lattice lengths are the unstrained crystal's, and the bare levels the strained film's.", "bare_work_function_eV": 2.79}, "fit": "4 cells of LiPb(10-11) on 1 of YB₄(001), with [01-1-1] along [100], in 50.4 Å² and 92 atoms; the film is strained by +0.9% and +0.6% in the plane and −0.7% along its normal", "values": {"work_of_separation_J_per_m2": 2.77, "shortest_distance_across_A": 2.34, "contact_potential_eV": -1.89}, "standard_errors": {}, "definitions": {"work_of_separation_J_per_m2": "The energy to part the interface into two relaxed slabs, with the film still strained.", "shortest_distance_across_A": "The shortest distance between an atom of the substrate and one of the film.", "contact_potential_eV": "The film's work function less the substrate's, on the bare faces that join."}, "search": ["the learned potential PET-MAD, with D3's dispersion, relaxed 48 placings of 6 pairs of endings, and has a work of separation of 3.11 J/m² for this one", "YB₄ ends, before relaxing and in one cell of its face, in B₂, B₁₂ at 1.2 Å, B₂ at 2.4 Å", "LiPb ends, before relaxing and in one cell of its face, in Li, Pb at 1.8 Å"], "other_endings": ["in the same DFT with YB₄ ending in Y₄, B₂ at 0.8 Å, B₁₂ at 2.0 Å and LiPb ending in Pb, Li at 1.8 Å, which ranks 0.69 J/m² behind: contact potential +0.85 eV and work of separation 2.09 J/m², with a bare work function of 3.25 eV for YB₄, a bare work function of 4.09 eV for LiPb and Pb–B nearest across (its joined cell's furthest atom, of Pb, moved 0.50 Å)", "in the same DFT with YB₄ ending in Y₂, B₂ at 0.8 Å, B₁₂ at 2.0 Å (the cut goes through a plane of Y₄, and leaves it partly filled, with Y₂) and LiPb ending in Pb, Li at 1.8 Å, which ranks 0.88 J/m² behind: contact potential +1.02 eV and work of separation 1.81 J/m², with a bare work function of 3.08 eV for YB₄, a bare work function of 4.09 eV for LiPb and Pb–B nearest across (its joined cell's furthest atom, of Pb, moved 0.41 Å)"], "bonding": "shortest distance across 2.34 Å (Li–B, the film's atom first); contacts within 1.17 times their covalent radii and 0.7 Å of both atoms' shortest: Li–B 31.8 per nm² at 2.34–2.41 Å, Pb–B 4.0 per nm² at 2.41 Å", "structure": {"cell_A": [[7.096, 0.0, 0.0], [0.0, 7.096, 0.0], [0.0, 0.0, 38.4]], "symbols": "Y Y Y Y B B B B B B B B B B B B B B B B Y Y Y Y B B B B B B B B B B B B B B B B Y Y Y Y B B B B B B B B B B B B B B B B Pb Li Pb Li Pb Li Pb Li Pb Li Pb Li Pb Li Pb Li Pb Li Pb Li Pb Li Pb Li Pb Li Pb Li Pb Li Pb Li", "substrate_atoms": 60, "positions_from_the_learned_potential_A": [[5.78, 2.24, 7.34], [1.31, 4.86, 7.34], [4.86, 5.79, 7.34], [2.24, 1.31, 7.34], [7.09, 7.09, 7.81], [3.55, 3.55, 7.81], [4.18, 0.63, 9.14], [2.92, 6.46, 9.14], [6.46, 4.18, 9.14], [0.63, 2.91, 9.14], [6.82, 5.86, 9.13], [0.28, 1.23, 9.13], [1.23, 6.82, 9.13], [5.86, 0.27, 9.13], [3.27, 4.78, 9.13], [3.82, 2.31, 9.13], [4.78, 3.82, 9.13], [2.31, 3.27, 9.13], [0.0, 7.09, 10.33], [3.55, 3.55, 10.33], [5.79, 2.25, 11.13], [1.3, 4.84, 11.13], [4.85, 5.8, 11.13], [2.25, 1.3, 11.13], [0.0, 7.1, 11.94], [3.55, 3.55, 11.94], [4.17, 0.62, 13.11], [2.93, 6.48, 13.11], [6.48, 4.17, 13.11], [0.62, 2.93, 13.11], [6.83, 5.85, 13.14], [0.27, 1.25, 13.13], [1.24, 6.83, 13.14], [5.85, 0.27, 13.13], [3.28, 4.79, 13.13], [3.82, 2.3, 13.14], [4.79, 3.82, 13.13], [2.3, 3.28, 13.13], [0.0, 0.0, 14.33], [3.55, 3.55, 14.33], [5.79, 2.24, 15.15], [1.3, 4.85, 15.15], [4.85, 5.79, 15.16], [2.25, 1.31, 15.16], [0.0, 0.0, 15.96], [3.55, 3.55, 15.96], [4.16, 0.61, 17.04], [2.94, 6.49, 17.05], [6.48, 4.16, 17.04], [0.61, 2.94, 17.05], [6.84, 5.86, 17.15], [0.26, 1.24, 17.16], [1.24, 6.84, 17.16], [5.86, 0.26, 17.16], [3.29, 4.79, 17.16], [3.81, 2.31, 17.15], [4.79, 3.81, 17.16], [2.31, 3.29, 17.16], [7.1, 7.09, 18.37], [3.55, 3.55, 18.37], [7.08, 0.06, 31.06], [5.31, 1.83, 29.33], [7.09, 0.06, 27.74], [5.31, 1.83, 26.0], [7.08, 0.06, 24.25], [5.38, 1.82, 22.49], [7.07, 7.01, 20.73], [5.75, 2.2, 18.54], [3.54, 0.06, 31.06], [1.77, 1.83, 29.33], [3.54, 0.06, 27.74], [1.77, 1.83, 26.0], [3.54, 0.06, 24.25], [1.73, 1.81, 22.45], [3.56, 0.08, 20.89], [2.21, 1.34, 18.53], [7.08, 3.6, 31.06], [5.31, 5.38, 29.33], [7.09, 3.6, 27.74], [5.31, 5.38, 26.0], [7.08, 3.61, 24.25], [5.25, 5.39, 22.5], [7.03, 3.65, 20.88], [4.9, 5.74, 18.55], [3.54, 3.6, 31.06], [1.77, 5.38, 29.33], [3.54, 3.6, 27.74], [1.77, 5.38, 26.0], [3.54, 3.61, 24.25], [1.8, 5.34, 22.46], [3.58, 3.49, 20.73], [1.36, 4.9, 18.53]], "relaxed_positions_A": [[5.78, 2.24, 7.34], [1.31, 4.86, 7.34], [4.86, 5.79, 7.34], [2.24, 1.31, 7.34], [7.09, 7.09, 7.81], [3.55, 3.55, 7.81], [4.18, 0.63, 9.14], [2.92, 6.46, 9.14], [6.46, 4.18, 9.14], [0.63, 2.91, 9.14], [6.82, 5.86, 9.13], [0.28, 1.23, 9.13], [1.23, 6.82, 9.13], [5.86, 0.27, 9.13], [3.27, 4.78, 9.13], [3.82, 2.31, 9.13], [4.78, 3.82, 9.13], [2.31, 3.27, 9.13], [0.0, 7.09, 10.33], [3.55, 3.55, 10.33], [5.79, 2.25, 11.13], [1.3, 4.84, 11.13], [4.85, 5.8, 11.13], [2.25, 1.3, 11.13], [0.0, 7.1, 11.94], [3.55, 3.55, 11.94], [4.17, 0.62, 13.14], [2.93, 6.48, 13.15], [6.48, 4.17, 13.14], [0.62, 2.93, 13.14], [6.82, 5.85, 13.14], [0.27, 1.25, 13.14], [1.25, 6.82, 13.14], [5.85, 0.27, 13.14], [3.27, 4.79, 13.14], [3.82, 2.3, 13.14], [4.79, 3.82, 13.14], [2.3, 3.27, 13.14], [-0.0, -0.0, 14.33], [3.55, 3.55, 14.33], [5.81, 2.26, 15.12], [1.29, 4.83, 15.12], [4.83, 5.81, 15.12], [2.26, 1.29, 15.12], [-0.0, 0.0, 15.98], [3.55, 3.55, 15.98], [4.16, 0.61, 17.05], [2.94, 6.49, 17.05], [6.48, 4.16, 17.05], [0.61, 2.94, 17.05], [6.83, 5.85, 17.16], [0.26, 1.25, 17.16], [1.25, 6.84, 17.16], [5.85, 0.26, 17.16], [3.28, 4.8, 17.16], [3.81, 2.3, 17.16], [4.79, 3.81, 17.16], [2.3, 3.29, 17.16], [7.1, 7.1, 18.37], [3.54, 3.55, 18.37], [7.09, -0.01, 31.23], [5.32, 1.77, 29.5], [7.1, -0.01, 27.9], [5.32, 1.77, 26.16], [7.09, -0.0, 24.42], [5.31, 1.78, 22.46], [7.1, 7.11, 20.78], [5.76, 2.21, 18.57], [3.54, -0.01, 31.23], [1.77, 1.77, 29.5], [3.55, -0.01, 27.9], [1.77, 1.77, 26.16], [3.54, -0.0, 24.42], [1.79, 1.77, 22.48], [3.53, -0.01, 20.88], [2.21, 1.34, 18.57], [7.09, 3.54, 31.23], [5.32, 5.32, 29.5], [7.1, 3.54, 27.9], [5.32, 5.32, 26.16], [7.09, 3.55, 24.42], [5.32, 5.33, 22.46], [7.1, 3.54, 20.88], [4.88, 5.76, 18.57], [3.54, 3.54, 31.23], [1.77, 5.32, 29.5], [3.55, 3.54, 27.9], [1.77, 5.32, 26.16], [3.54, 3.55, 24.42], [1.75, 5.32, 22.49], [3.53, 3.56, 20.78], [1.34, 4.89, 18.57]], "largest_force_eV_per_A": 0.074}, "run_times": ["structure search with the learned potential PET-MAD and D3 (92 atoms): 299 s on 16 vCPUs (AMD EPYC).", "r²SCAN+rVV10 relaxation of a slab in our DFT code, 7 runs (32 to 92 atoms): 31 to 120 s each on 16 vCPUs (Intel Xeon).", "r²SCAN+rVV10 single point of a slab in our DFT code, 8 runs (32 to 92 atoms): 35 to 289 s each on 16 vCPUs (Intel Xeon).", "r²SCAN+rVV10 relaxation of a slab in our DFT code (60 atoms): 122 s on 16 vCPUs (Intel Xeon)."]}